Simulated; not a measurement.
{"material": "amorphous SiO₂/largely crystalline HfO₂ with an oxide layer of 75% Gd and 25% Dy", "family": "dipole layers between amorphous silica and largely crystalline hafnia", "design": {"dopant": "Dy", "codopant": "Gd", "share": 75}, "added_cations_1e14_per_cm2": {"Dy": 1.81, "Gd": 5.44}, "method": "Learned potentials made this structure. NEP89 quenched the two films, and PET-MAD relaxed them, and then, with every mass set to 25 u, melted the middle of the stack at 5000 K, held it at 3200 K for 4.5 ps, cooled it to 1400 K in 9 ps and then to 100 K, and relaxed it. r²SCAN in VASP at 420 eV (PAW, Γ point, dipole correction) then relaxed it for up to 12 steps, towards 0.12 eV/Å. Atoms tagged 0 stayed where the potentials put them, and those tagged 2 moved as one body. A threshold shift is the vacuum step of a blank, which is the same stack with a layer of HfO₂, less this stack's. The learned potential is poor for open 4f shells, so it melted Y in place of Dy, and only the DFT relaxation tells the two apart. There Dy is trivalent, with its 4f electrons held in the core, so their levels are left out of the gap. The learned potential is poor for open 4f shells, so it melted Y in place of Gd, and only the DFT relaxation tells the two apart. There Gd is trivalent, with its 4f electrons held in the core, so their levels are left out of the gap. Our DFT code has no PAW file of Eu, Gd or Yb with 4f in the core, so VASP calculated these cells. The undoped ones are our DFT code's.", "check_against_measurements": "This method missed its check: for six elements, differences between mean shifts were 0.32 V off, where 0.25 was allowed and predicting no change gives 0.44. That supports a large change's direction, and not its size. The other quantities are unchecked. Measured with Dy alone, in other stacks: about −0.25 V from a 1 nm cap, of which an unknown share reached the interface (Van Elshocht et al., Journal of Vacuum Science and Technology B 27, 209, 2009). Measured with Gd alone, in other stacks: about −0.35 V from a cap of unknown dose, though +0.11 V without the gate's silicon overlayer (Caraveo-Frescas et al., Applied Physics Letters, 2012).", "limits": "There is no silicon channel, gate metal or fixed charge, and the layer was put at the interface by hand. The potentials have no explicit long-range electrostatics. PET-MAD's energies favour large dipoles more than r²SCAN's do, so it probably exaggerates differences between layers. The slab's free faces can set its gap. The melt's height is fixed by an assumed volume for each oxide, which the added thickness mostly repeats.", "note": "This is one small glass. Its step scatters from glass to glass by 0.6 to 1.2 V, depending on the layer, so only the mean of many is a prediction. A state's shares are of its weight inside VASP's PAW spheres, and another division would give other shares.", "caution": "Some of these results are doubtful; see the notes after them.", "zero_of_the_shifts": "The blank only adds HfO₂ to HfO₂, which should shift nothing, yet its vacuum step lies 0.26 ± 0.05 V from that of the stack with no layer, for an unknown cause. So the zero of these shifts is unsure by about that much, and those from the blank were mostly more negative than the measured ones.", "threshold_shift_of_all_cells_V": {"mean": -0.475, "standard_error": 0.069, "cells": 128, "mean_from_the_stack_with_no_layer": -0.21}, "r2SCAN": {"vacuum_step_hafnia_less_silica_eV": -0.772, "slab_gap_eV": 4.054, "highest_filled_state_shares": {"O": 0.86, "Si": 0.0, "Hf": 0.02, "Dy": 0.07, "Gd": 0.05}, "lowest_empty_state_shares": {"O": 0.15, "Si": 0.0, "Hf": 0.83, "Dy": 0.0, "Gd": 0.02}, "threshold_shift_V": -1.05, "largest_force_left_eV_per_angstrom": 0.104, "dopants": {"Dy": {"effective_coordination_number": 4.73, "oxygen_bond_angstrom": 2.208, "share_of_its_oxygens_on_Si": 0.27, "share_of_its_oxygens_on_Hf": 0.64}, "Gd": {"effective_coordination_number": 5.12, "oxygen_bond_angstrom": 2.286, "share_of_its_oxygens_on_Si": 0.33, "share_of_its_oxygens_on_Hf": 0.58}}, "Si_O_Si_bridges": 44, "oxygens_on_one_Si": 8, "O_O_bonds": 0}, "structure_from_the_learned_potentials": {"cell_angstrom": [10.5, 10.5, 29.0], "elements": "O O Si O O O O O O Si Si Si Si O O Si O Si O O O Si Si O O Si O O Si O O O O Si O Si Si O O Si O O O O O O O O Si O O O Si O O O O Si Si Si Si O Si Si O O O O O Si O O Hf O O Hf O Hf Hf O O O Hf Hf O O Hf O Hf O Hf O O O Hf O Hf O O O O O Hf O O O O O O O O O O O O O O O O Hf O O Hf Hf O O O Hf O O Hf Hf O O O Hf O O Hf Hf O Hf Hf Hf Dy O Gd O O Dy O O O Gd O O Gd O O O Gd Gd Gd O", "tags": "11001001010010001110111011101010100111100110100101100101011000010011101021212121212121112222221211111221222211121111211111121122221122221221212211111111111111111111", "positions_angstrom": [[3.491, 3.943, 14.825], [4.529, 8.662, 9.722], [0.344, 5.976, 6.049], [9.718, 9.804, 5.238], [4.272, 2.405, 10.237], [4.152, 6.838, 7.736], [7.251, 0.693, 5.122], [8.866, 3.99, 11.302], [0.529, 8.757, 7.356], [9.757, 8.551, 11.317], [0.458, 9.596, 8.728], [3.5, 6.407, 6.309], [5.287, 5.766, 11.591], [6.832, 5.11, 6.599], [0.654, 3.058, 7.781], [5.507, 4.121, 6.468], [7.066, 10.393, 9.58], [8.192, 6.807, 15.546], [8.001, 5.469, 9.063], [6.113, 8.684, 7.742], [1.739, 2.718, 9.975], [5.15, 3.6, 9.581], [7.648, 4.643, 10.417], [4.323, 5.068, 5.852], [3.316, 6.1, 16.527], [1.967, 9.726, 11.248], [6.629, 3.052, 16.468], [5.189, 3.599, 7.976], [0.557, 2.099, 9.074], [5.562, 2.706, 5.596], [6.892, 5.542, 11.517], [8.28, 10.356, 7.325], [8.341, 9.276, 11.733], [6.818, 10.139, 8.008], [4.544, 0.043, 5.206], [2.858, 2.246, 11.033], [3.134, 4.418, 13.315], [5.788, 9.926, 11.754], [9.811, 8.929, 9.683], [5.759, 1.071, 5.759], [3.595, 9.379, 7.356], [5.192, 7.341, 11.823], [6.699, 3.389, 10.028], [9.48, 6.137, 6.979], [4.565, 5.089, 12.86], [8.721, 3.647, 7.329], [3.735, 7.748, 5.347], [1.807, 9.384, 9.668], [0.486, 8.895, 5.722], [9.767, 1.974, 10.046], [7.817, 8.292, 15.003], [1.92, 6.02, 6.527], [4.563, 8.34, 8.16], [10.084, 2.426, 12.793], [1.916, 9.595, 5.277], [4.685, 5.047, 10.235], [0.292, 7.362, 5.153], [4.703, 8.776, 11.32], [7.278, 10.366, 11.183], [8.717, 0.44, 5.854], [3.476, 9.358, 5.728], [0.119, 4.393, 5.57], [10.071, 3.192, 6.564], [9.142, 2.323, 11.504], [9.642, 1.796, 5.852], [0.574, 0.648, 8.352], [3.217, 8.957, 11.922], [2.408, 0.772, 11.48], [7.844, 1.336, 11.685], [8.234, 5.179, 7.466], [9.839, 7.033, 11.834], [5.866, 0.78, 7.355], [6.629, 5.877, 22.351], [5.03, 8.221, 18.015], [4.88, 6.99, 22.06], [6.697, 6.864, 18.622], [6.628, 4.504, 23.824], [4.714, 4.133, 19.728], [1.382, 3.213, 23.452], [6.595, 8.32, 20.036], [3.131, 4.504, 23.822], [6.669, 0.342, 20.098], [8.381, 8.464, 23.447], [2.99, 1.693, 18.248], [1.383, 9.719, 21.865], [6.741, 6.486, 16.394], [8.286, 4.147, 19.788], [8.508, 2.797, 18.248], [3.129, 5.877, 22.349], [3.13, 9.754, 23.823], [10.13, 0.63, 22.347], [10.13, 4.507, 23.824], [3.131, 2.063, 23.878], [6.631, 7.313, 23.876], [1.454, 9.419, 19.762], [1.382, 4.468, 21.868], [10.106, 6.88, 18.398], [8.43, 5.444, 18.226], [5.038, 5.637, 18.379], [3.951, 3.429, 17.672], [1.312, 0.268, 18.246], [8.379, 4.468, 21.869], [8.381, 3.213, 23.451], [8.311, 8.146, 18.147], [10.13, 2.065, 23.876], [3.13, 7.313, 23.874], [4.88, 1.742, 22.061], [10.13, 7.316, 23.875], [6.74, 5.582, 20.25], [10.111, 5.623, 20.176], [3.799, 9.148, 15.26], [8.379, 9.718, 21.863], [6.795, 0.122, 16.374], [10.142, 0.348, 20.244], [3.117, 0.353, 20.142], [4.811, 0.677, 18.202], [8.38, 6.993, 22.06], [1.176, 2.952, 18.112], [3.066, 5.608, 20.12], [6.742, 1.535, 17.86], [3.217, 8.355, 19.842], [6.384, 3.079, 19.476], [10.141, 1.614, 18.614], [6.63, 0.628, 22.351], [9.584, 1.653, 16.244], [10.108, 3.053, 20.107], [10.13, 9.756, 23.817], [1.382, 8.464, 23.448], [4.88, 9.715, 21.866], [1.382, 1.745, 22.06], [8.345, 9.468, 19.791], [1.289, 4.229, 19.798], [4.881, 4.466, 21.866], [6.631, 2.063, 23.877], [6.631, 9.754, 23.822], [4.881, 8.461, 23.45], [1.288, 5.57, 18.201], [8.38, 1.744, 22.06], [3.13, 0.628, 22.352], [3.167, 6.827, 18.389], [1.38, 6.993, 22.059], [4.909, 9.641, 19.692], [10.129, 5.879, 22.352], [4.881, 3.212, 23.449], [5.672, 8.801, 15.916], [0.536, 9.421, 11.945], [5.112, 4.685, 16.236], [9.631, 6.905, 16.358], [2.886, 3.079, 12.402], [1.959, 4.323, 16.385], [2.349, 1.445, 16.218], [8.554, 0.273, 18.241], [10.177, 8.33, 19.849], [2.053, 9.646, 16.216], [1.803, 5.3, 13.212], [8.413, 5.499, 14.586], [8.897, 9.894, 16.159], [0.305, 10.047, 15.089], [3.02, 3.006, 19.958], [1.472, 8.115, 17.96], [0.618, 1.689, 14.684], [8.748, 3.767, 16.248], [10.148, 5.195, 13.07], [0.201, 3.923, 15.166]]}, "structure_after_r2SCAN": {"cell_angstrom": [10.5, 10.5, 29.0], "elements": "O O Si O O O O O O Si Si Si Si O O Si O Si O O O Si Si O O Si O O Si O O O O Si O Si Si O O Si O O O O O O O O Si O O O Si O O O O Si Si Si Si O Si Si O O O O O Si O O Hf O O Hf O Hf Hf O O O Hf Hf O O Hf O Hf O Hf O O O Hf O Hf O O O O O Hf O O O O O O O O O O O O O O O O Hf O O Hf Hf O O O Hf O O Hf Hf O O O Hf O O Hf Hf O Hf Hf Hf Dy O Gd O O Dy O O O Gd O O Gd O O O Gd Gd Gd O", "tags": "11001001010010001110111011101010100111100110100101100101011000010011101021212121212121112222221211111221222211121111211111121122221122221221212211111111111111111111", "positions_angstrom": [[3.243, 3.964, 14.723], [4.515, 8.669, 9.715], [0.344, 5.976, 6.049], [9.718, 9.804, 5.238], [4.246, 2.348, 10.159], [4.152, 6.838, 7.736], [7.251, 0.693, 5.122], [8.85, 3.98, 11.24], [0.529, 8.757, 7.356], [9.712, 8.598, 11.277], [0.458, 9.596, 8.728], [3.5, 6.407, 6.309], [5.272, 5.744, 11.605], [6.832, 5.11, 6.599], [0.654, 3.058, 7.781], [5.507, 4.121, 6.468], [7.028, 10.407, 9.574], [8.002, 6.956, 15.337], [7.972, 5.476, 9.054], [6.113, 8.684, 7.742], [1.688, 2.684, 9.989], [5.132, 3.567, 9.574], [7.617, 4.632, 10.392], [4.323, 5.068, 5.852], [3.081, 6.289, 16.313], [1.956, 9.688, 11.234], [6.412, 3.137, 16.286], [5.189, 3.599, 7.976], [0.524, 2.092, 9.06], [5.562, 2.706, 5.596], [6.871, 5.493, 11.528], [8.28, 10.356, 7.325], [8.315, 9.328, 11.707], [6.818, 10.139, 8.008], [4.544, 0.043, 5.206], [2.852, 2.199, 10.985], [3.047, 4.438, 13.193], [5.746, 9.929, 11.749], [9.775, 8.974, 9.654], [5.759, 1.071, 5.759], [3.595, 9.379, 7.356], [5.201, 7.323, 11.784], [6.685, 3.367, 10.008], [9.48, 6.137, 6.979], [4.538, 5.103, 12.898], [8.721, 3.647, 7.329], [3.735, 7.748, 5.347], [1.796, 9.341, 9.655], [0.486, 8.895, 5.722], [9.687, 1.966, 9.96], [7.591, 8.411, 14.733], [1.92, 6.02, 6.527], [4.563, 8.34, 8.16], [10.086, 2.383, 12.668], [1.916, 9.595, 5.277], [4.662, 4.994, 10.268], [0.292, 7.362, 5.153], [4.683, 8.76, 11.314], [7.224, 10.391, 11.174], [8.717, 0.44, 5.854], [3.476, 9.358, 5.728], [0.119, 4.393, 5.57], [10.071, 3.192, 6.564], [9.098, 2.312, 11.429], [9.642, 1.796, 5.852], [0.574, 0.648, 8.352], [3.185, 8.885, 11.897], [2.437, 0.723, 11.441], [7.776, 1.369, 11.66], [8.234, 5.179, 7.466], [9.763, 7.075, 11.75], [5.866, 0.78, 7.355], [6.412, 5.99, 22.092], [4.793, 8.349, 17.78], [4.663, 7.104, 21.801], [6.465, 7.003, 18.4], [6.41, 4.617, 23.564], [4.462, 4.235, 19.478], [1.164, 3.326, 23.192], [6.346, 8.464, 19.795], [2.914, 4.617, 23.563], [6.467, 0.475, 19.837], [8.163, 8.577, 23.188], [2.789, 1.782, 18.026], [1.165, 9.832, 21.605], [6.563, 6.641, 16.206], [8.073, 4.267, 19.542], [8.262, 2.85, 18.073], [2.912, 5.99, 22.09], [2.912, 9.867, 23.564], [9.913, 0.744, 22.088], [9.913, 4.62, 23.565], [2.913, 2.176, 23.619], [6.413, 7.426, 23.617], [1.23, 9.542, 19.532], [1.164, 4.581, 21.608], [9.908, 7.007, 18.198], [8.283, 5.507, 17.934], [4.823, 5.766, 18.156], [3.714, 3.573, 17.482], [1.092, 0.378, 18.032], [8.161, 4.582, 21.609], [8.163, 3.326, 23.192], [8.09, 8.225, 17.984], [9.913, 2.178, 23.616], [2.912, 7.426, 23.615], [4.663, 1.855, 21.802], [9.913, 7.429, 23.616], [6.586, 5.739, 19.992], [9.881, 5.748, 19.94], [3.692, 9.268, 14.921], [8.161, 9.831, 21.604], [6.626, 0.242, 16.176], [9.928, 0.462, 20.009], [2.896, 0.469, 19.899], [4.609, 0.792, 17.996], [8.162, 7.106, 21.8], [0.984, 3.059, 17.86], [2.864, 5.721, 19.891], [6.546, 1.606, 17.676], [3.01, 8.487, 19.609], [6.157, 3.238, 19.255], [9.943, 1.718, 18.37], [6.412, 0.741, 22.092], [9.5, 1.764, 16.123], [9.903, 3.182, 19.845], [9.912, 9.87, 23.558], [1.164, 8.576, 23.188], [4.662, 9.828, 21.607], [1.164, 1.858, 21.801], [8.13, 9.579, 19.563], [1.071, 4.323, 19.567], [4.664, 4.579, 21.606], [6.414, 2.176, 23.618], [6.413, 9.867, 23.563], [4.663, 8.574, 23.19], [1.079, 5.7, 18.018], [8.162, 1.857, 21.8], [2.912, 0.741, 22.092], [2.976, 6.956, 18.203], [1.162, 7.106, 21.8], [4.688, 9.761, 19.458], [9.912, 5.992, 22.092], [4.664, 3.325, 23.19], [5.515, 8.933, 15.692], [0.511, 9.428, 11.91], [4.923, 4.8, 16.006], [9.436, 7.2, 16.142], [2.913, 3.072, 12.318], [1.749, 4.517, 16.234], [2.304, 1.416, 16.062], [8.37, 0.357, 18.022], [9.96, 8.456, 19.62], [1.95, 9.624, 15.992], [1.759, 5.343, 12.951], [8.247, 5.613, 14.446], [8.764, 9.942, 15.958], [0.192, 10.145, 14.895], [2.786, 3.119, 19.745], [1.256, 8.208, 17.786], [0.591, 1.785, 14.588], [8.534, 3.868, 16.077], [10.073, 5.244, 12.959], [0.042, 4.084, 14.973]]}, "notes_on_the_results": {"known_limit": "Where our DFT code holds a lanthanide's 4f shell in the core, it uses pslibrary's PAW files with an added f projector. That projector was set by agreement with VASP, so a repeat in VASP isn't wholly independent. "}, "run_times": ["melt and quench of 2 cells with the learned potential PET-MAD, 64 runs (164 atoms): 1,963 to 4,196 s each on 4 vCPUs (AMD EPYC, Intel Xeon).", "r²SCAN relaxation in VASP, 128 runs (164 atoms): 984 to 3,728 s each on 16 vCPUs (AMD EPYC, Intel Xeon).", "HSE06 single point in VASP, 4 runs (164 atoms): 1,331 to 1,927 s each on 16 vCPUs (AMD EPYC, Intel Xeon)."]}